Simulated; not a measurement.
{"formula": "SrRh2(P2O7)2", "space_group": "P-1", "property": "refractive index and optical absorption", "method": {"name": "r²SCAN by independent particles, moved to HSE06's gap, without excitons, local fields, phonons or spin–orbit coupling", "program": "dft", "known_error": "In our tests on 54 crystals with direct gaps over 1.2 eV, it missed the refractive index measured below the gap by 3% on average, while Abbe numbers were about a quarter too high, and absorption near the edge was often only half the measured."}, "notes": ["If this gap lies between the filled and the empty d levels of Rh, excitations within that shell can absorb light far below it.", "The onsets share the error of HSE06's gap. In our tests on 13 compounds of Ru, Rh or Os without moments, to which it gave under 2.3 eV, HSE06's gap was always wider than the measured one, by 0.35 eV on average.", "Coordinates of k are in the reciprocal axes of the conventional cell.", "The remaining notes are on the crystal's structure and ground state.", "In our tests on compounds of Rh, Ir, Pd, Pt or Au with oxygen or a halogen, the gap in r²SCAN was typically 30 to 50% narrower than HSE06's, which may itself be too wide."], "values": {"refractive_index_at_long_wavelengths": 1.83, "electronic_permittivity": 3.34, "refractive_index_at_589_nm": 1.86, "refractive_index_at_589_nm_by_polarisation": {"at 52° from b": 1.82, "along c": 1.87, "at 35° from a": 1.9}, "birefringence_at_long_wavelengths": 0.072, "birefringence_at_589_nm": 0.089, "abbe_number": 29, "onset_of_direct_absorption_at_1_per_μm_eV": 3.74, "onset_above_band_gap_eV": 0.28, "onset_of_direct_absorption_at_10_per_μm_eV": 4.15, "direct_absorption_at_589_nm_per_μm": 0, "efficiency_of_an_ideal_solar_cell_0.5_μm_thick_by_direct_absorption_percent": 0.5}, "structure": {"cell": {"a": 4.785, "b": 7.136, "c": 7.758, "alpha": 91.18, "beta": 91.66, "gamma": 107.78}, "sites": [["Sr", "1a", 0, 0, 0], ["Rh", "1b", 0, 0, 0.5], ["Rh", "1e", 0.5, 0.5, 0], ["P", "2i", 0.0507, 0.6309, 0.7617], ["P", "2i", 0.3784, 0.7593, 0.3073], ["O", "2i", 0.0892, 0.3522, 0.0646], ["O", "2i", 0.1043, 0.8272, 0.677], ["O", "2i", 0.1759, 0.8901, 0.2968], ["O", "2i", 0.1789, 0.5404, 0.3488], ["O", "2i", 0.3377, 0.5852, 0.7839], ["O", "2i", 0.3969, 0.1974, 0.5471], ["O", "2i", 0.4986, 0.758, 0.124]], "relaxed_in": "r²SCAN", "starting_structure": "a guess, made by putting other elements into another crystal's structure, and relaxing or resizing it with learned potentials"}, "ground_state": {"method": "r²SCAN", "program": "dft", "energy_above_hull_meV_per_atom": 0, "magnetic_order": "none"}, "notes_on_the_results": {"notes": ["Every transition is moved up by 1.62 eV, which makes the least direct gap 3.54 eV, as in HSE06. The band gap in HSE06 is 3.46 eV, and without phonons nothing is absorbed between the two.", "The transition across r²SCAN's least direct gap, at the zone-boundary point k = (0.5, 0, −0.5), is forbidden or nearly so: its Kane energy 2|p|²/m is under 0.01 eV. The first transition at that point whose mean Kane energy is 1 eV or more lies 2.88 eV higher.", "Some polarisation reaches 1 per μm at 3.68 eV, and at 3.83 eV all of them do, a spread of 0.15 eV. The first polarisation lies at 37° from b and the last at 50° from b, 88° apart.", "Up to 11 eV, the mean ε₂, smoothed, has peaks of 1.1 at 4.6 eV and 3.1 at 7.0 eV."]}, "run_times": {"this_property": ["HSE06 single point with band energies (21 atoms, 60 k-points, bands at 7 k-points): 48 s on 16 vCPUs (AMD EPYC).", "r²SCAN single point with independent-particle optics, 2 runs (21 atoms, 72 k-points): 16 s (1 k-point for the optics, 44 empty bands) and 2.8 min (73 empty bands) on 16 vCPUs (AMD EPYC).", "Together these used 62 vCPU-minutes."]}}